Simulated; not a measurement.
{"formula": "KZn4(BO3)3", "space_group": "P2/c", "property": "phonon spectrum", "method": {"name": "harmonic phonons by finite displacements in r²SCAN", "program": "The DFT code for the forces and phonopy 4.13 for the interpolation, with our own scripts for the force constants and sums", "known_error": "In our tests of r²SCAN on insulators without moments, the highest optical frequency at Γ, without any longitudinal shift, was typically 1.3% from the measured one (91 crystals) and the entropy at 298 K 1.2% (62), with nine in ten within about 6 and 4%, but one soft polar mode was 30% too low."}, "notes": ["The force constants are from frozen waves at 8 distinct wavevectors, on a superlattice that is at least 9 Å across.", "The LO–TO splitting is from Born charges and ε∞ found by perturbation theory with r²SCAN.", "The optical frequencies at Γ are without the shift of the longitudinal modes.", "On a superlattice under 10 Å across the displacements may be off by 5% or more, since it has few of the long waves on which they rest.", "The sums over the modes are given whether or not the crystal survives to each temperature, and leave out anharmonicity and thermal expansion.", "An instability between the calculated wavevectors could be missed, as could a weak one to a uniform strain.", "The Debye temperature is that of a Debye spectrum with the same mean frequency, and can lie far from the usual one, which rests on the sound waves.", "The dispersion's lines are in the reciprocal axes of the conventional cell, and run from Γ up to the wave that doubles the primitive cell. A point with * is interpolated, which is least sure for the lowest branches, and can make a real mode imaginary. At ζ = 0 the longitudinal modes have their shift for that direction. On a superlattice under 10 Å across, a low mode with * can be off by half or more, as one was in our test of HfVGe. Only the lowest and the highest modes are listed, and … stands for the rest.", "Wavevectors q are in the reciprocal axes of the conventional cell.", "The remaining notes are on the crystal's structure and ground state.", "The gap in r²SCAN is typically 20 to 30% too narrow, by our tests."], "structure": {"cell": {"a": 6.891, "b": 4.99, "c": 12.508, "beta": 92.81}, "sites": [["K", "2e", 0, 0.2012, 0.25], ["Zn", "4g", 0.208, 0.337, 0.5601], ["Zn", "4g", 0.4881, 0.1515, 0.1231], ["B", "2f", 0.5, 0.6557, 0.25], ["B", "4g", 0.1868, 0.1507, 0.9502], ["O", "2f", 0.5, 0.3793, 0.25], ["O", "4g", 0.039, 0.2497, 0.8882], ["O", "4g", 0.2576, 0.1091, 0.4337], ["O", "4g", 0.2742, 0.2943, 0.0347], ["O", "4g", 0.4072, 0.2066, 0.6674]], "relaxed_in": "r²SCAN", "starting_structure": "a measured one from the Crystallography Open Database"}, "values": {"has_imaginary_modes": false, "highest_frequency_cm-1": 1451, "optical_frequencies_at_gamma_cm-1": [43, 45, 52, 58, 62, 65, 67, 68, 83, 92, 94, 96, 104, 106, 108, 110, 121, 122, 129, 136, 137, 142, 143, 151, 151, 152, 158, 159, 161, 173, 181, 184, 193, 201, 204, 219, 224, 230, 236, 237, 247, 264, 274, 288, 306, 338, 345, 351, 353, 386, 396, 396, 401, 426, 427, 438, 438, 452, 457, 474, 484, 485, 491, 605, 611, 614, 615, 673, 674, 682, 682, 684, 685, 689, 690, 702, 710, 737, 739, 749, 751, 935, 936, 938, 939, 970, 970, 1160, 1160, 1183, 1197, 1263, 1271, 1290, 1322, 1356, 1357, 1382, 1402], "highest_longitudinal_frequency_at_gamma_cm-1": 1451, "frequencies_at_zone_boundary_cm-1": {"q = (0, 0, 1/2)": [26, 26, 30, 30, 49, 49, 56, 56, 70, 70, 87, 87, 91, 91, 97, 97, 104, 104, 118, 118, 121, 121, 136, 136, 140, 140, 151, 151, 155, 155, 169, 169, 175, 175, 197, 197, 202, 202, 224, 224, 232, 232, 244, 244, 269, 269, 307, 307, 346, 346, 350, 350, 397, 397, 404, 404, 427, 427, 438, 438, 456, 456, 481, 481, 487, 487, 608, 608, 615, 615, 674, 674, 682, 682, 685, 685, 690, 690, 710, 710, 740, 740, 750, 750, 936, 936, 938, 938, 970, 970, 1160, 1160, 1198, 1198, 1267, 1267, 1329, 1329, 1357, 1357, 1400, 1400], "q = (1/2, 0, 0)": [32, 35, 42, 53, 62, 62, 63, 67, 70, 71, 85, 88, 91, 95, 97, 100, 105, 106, 113, 122, 126, 130, 130, 131, 141, 142, 145, 152, 158, 161, 163, 169, 173, 173, 190, 192, 208, 209, 219, 221, 221, 230, 240, 245, 280, 282, 283, 295, 341, 346, 346, 351, 382, 391, 396, 397, 421, 433, 434, 463, 465, 471, 472, 487, 489, 489, 609, 610, 611, 614, 672, 675, 680, 685, 686, 689, 690, 693, 703, 715, 738, 742, 752, 756, 936, 936, 938, 940, 970, 970, 1165, 1168, 1177, 1189, 1264, 1269, 1283, 1303, 1337, 1359, 1434, 1441], "q = (1/2, 0, 1/2)": [40, 40, 51, 51, 57, 57, 62, 62, 69, 69, 80, 80, 89, 89, 107, 107, 112, 112, 117, 117, 125, 125, 131, 131, 141, 141, 152, 152, 155, 155, 165, 165, 182, 182, 188, 188, 207, 207, 219, 219, 228, 228, 242, 242, 272, 272, 296, 296, 342, 342, 350, 350, 386, 386, 398, 398, 424, 424, 450, 450, 464, 464, 484, 484, 489, 489, 608, 608, 614, 614, 673, 673, 682, 682, 688, 688, 692, 692, 708, 708, 741, 741, 754, 754, 936, 936, 939, 939, 970, 970, 1167, 1167, 1183, 1183, 1267, 1267, 1292, 1292, 1344, 1344, 1440, 1440], "q = (1/2, 1/2, 0)": [46, 55, 56, 58, 61, 72, 73, 77, 78, 85, 90, 94, 97, 100, 102, 109, 116, 118, 120, 121, 129, 130, 133, 135, 141, 144, 148, 151, 155, 156, 158, 172, 178, 178, 190, 196, 203, 203, 214, 225, 225, 241, 242, 245, 274, 279, 308, 317, 342, 343, 348, 348, 387, 400, 405, 412, 431, 434, 437, 442, 452, 454, 466, 467, 473, 476, 602, 604, 619, 622, 671, 672, 673, 675, 683, 684, 686, 689, 702, 708, 732, 739, 752, 752, 938, 939, 940, 941, 972, 973, 1192, 1194, 1210, 1214, 1290, 1293, 1297, 1316, 1356, 1371, 1391, 1393], "q = (1/2, 1/2, 1/2)": [50, 50, 58, 58, 66, 66, 75, 75, 82, 82, 89, 89, 100, 100, 107, 107, 116, 116, 124, 124, 129, 129, 134, 134, 137, 137, 150, 150, 156, 156, 162, 162, 183, 183, 195, 195, 198, 198, 220, 220, 233, 233, 245, 245, 276, 276, 313, 313, 342, 342, 348, 348, 393, 393, 409, 409, 434, 434, 438, 438, 454, 454, 467, 467, 475, 475, 603, 603, 620, 620, 672, 672, 674, 674, 683, 683, 688, 688, 704, 704, 736, 736, 752, 752, 938, 938, 940, 940, 973, 973, 1192, 1192, 1213, 1213, 1292, 1292, 1307, 1307, 1361, 1361, 1394, 1394], "q = (0, 1/2, 0)": [51, 56, 58, 68, 68, 71, 79, 79, 82, 92, 95, 100, 106, 106, 108, 114, 117, 117, 120, 129, 132, 133, 134, 139, 142, 145, 149, 151, 153, 154, 163, 168, 168, 173, 187, 196, 199, 207, 221, 225, 228, 228, 234, 236, 280, 290, 299, 301, 338, 343, 348, 352, 388, 395, 410, 411, 433, 435, 436, 440, 455, 456, 466, 469, 474, 478, 605, 607, 613, 616, 672, 673, 673, 675, 682, 685, 688, 690, 704, 704, 736, 737, 749, 752, 937, 937, 940, 941, 973, 973, 1182, 1183, 1227, 1230, 1298, 1308, 1321, 1328, 1357, 1362, 1372, 1373], "q = (0, 1/2, 1/2)": [55, 55, 62, 62, 65, 65, 79, 79, 89, 89, 102, 102, 107, 107, 110, 110, 112, 112, 128, 128, 128, 128, 136, 136, 146, 146, 150, 150, 156, 156, 159, 159, 173, 173, 193, 193, 202, 202, 223, 223, 229, 229, 234, 234, 284, 284, 300, 300, 342, 342, 349, 349, 391, 391, 411, 411, 434, 434, 437, 437, 455, 455, 467, 467, 476, 476, 606, 606, 615, 615, 672, 672, 674, 674, 683, 683, 690, 690, 704, 704, 736, 736, 751, 751, 937, 937, 940, 940, 973, 973, 1183, 1183, 1229, 1229, 1298, 1298, 1327, 1327, 1360, 1360, 1372, 1372]}, "dispersion_cm-1": {"(ζ, 0, 0)": {"ζ = 0": [0, 0, 0, 43, 45, 58, 62, 65, 67, 68, 74, 83, 92, 94, 96, 104, 106, "…", 1322, 1356, 1357, 1402, 1433], "ζ = 1/4*": [25, 27, 33, 49, 53, 55, 63, 69, 70, 74, 79, 83, 87, 91, 99, "…", 1307, 1340, 1357, 1428, 1433], "ζ = 1/2": [32, 35, 42, 53, 62, 62, 63, 67, 70, 71, 85, 88, 91, 95, 97, "…", 1303, 1337, 1359, 1434, 1441]}, "(0, ζ, 0)": {"ζ = 0": [0, 0, 0, 43, 45, 52, 58, 62, 65, 67, 75, 83, 92, 94, 96, 104, 108, "…", 1329, 1356, 1357, 1382, 1406], "ζ = 1/4*": [36, 39, 52, 52, 56, 63, 70, 74, 79, 85, 93, 94, 97, 98, 104, 107, "…", 1330, 1349, 1360, 1376, 1393], "ζ = 1/2": [51, 56, 58, 68, 68, 71, 79, 79, 82, 91, 95, 100, 106, 106, 107, 114, "…", 1328, 1357, 1362, 1372, 1373]}, "(0, 0, ζ)": {"ζ = 0": [0, 0, 0, 43, 45, 57, 58, 63, 65, 67, 68, 83, 92, 94, 96, 106, 108, "…", 1338, 1356, 1357, 1398, 1402], "ζ = 1/4*": [14, 14, 30, 39, 46, 46, 57, 63, 65, 71, 76, 85, 92, 94, 97, 102, "…", 1335, 1357, 1357, 1399, 1402], "ζ = 1/2": [26, 26, 31, 31, 49, 49, 56, 56, 70, 70, 87, 87, 91, 91, 97, 97, 104, 104, 118, 118, 121, 121, 136, 136, 140, 140, 151, 151, 155, 155, "…", 1198, 1198, 1267, 1267, 1329, 1329, 1357, 1357, 1400, 1400]}}, "density_of_states": {"bin_width_cm-1": 100, "percent_of_modes": [14, 22, 10, 7, 11, 0, 12, 6, 0, 6, 0, 3, 4, 4, 1]}, "mean_frequency_cm-1": 471, "mean_frequency_by_element_cm-1": {"K": 88, "Zn": 190, "B": 896, "O": 498}, "debye_temperature_of_the_mean_frequency_K": 905, "widest_gap_cm-1": 187, "branch_groups": [{"branches": 44, "range_cm-1": [0, 253], "kinetic_energy_percent": {"Zn": 44, "O": 39, "K": 14}}, {"branches": 4, "range_cm-1": [262, 317], "kinetic_energy_percent": {"O": 48, "Zn": 45}}, {"branches": 4, "range_cm-1": [338, 357], "kinetic_energy_percent": {"O": 73, "Zn": 18}}, {"branches": 14, "range_cm-1": [382, 491], "kinetic_energy_percent": {"O": 72, "Zn": 14, "B": 14}}, {"branches": 4, "range_cm-1": [602, 622], "kinetic_energy_percent": {"O": 85, "B": 12}}, {"branches": 8, "range_cm-1": [671, 693], "kinetic_energy_percent": {"O": 91}}, {"branches": 2, "range_cm-1": [702, 720], "kinetic_energy_percent": {"B": 70, "O": 30}}, {"branches": 4, "range_cm-1": [732, 756], "kinetic_energy_percent": {"B": 68, "O": 32}}, {"branches": 4, "range_cm-1": [934, 941], "kinetic_energy_percent": {"O": 97}}, {"branches": 2, "range_cm-1": [970, 973], "kinetic_energy_percent": {"O": 99}}, {"branches": 4, "range_cm-1": [1160, 1247], "kinetic_energy_percent": {"B": 72, "O": 28}}, {"branches": 8, "range_cm-1": [1263, 1451], "kinetic_energy_percent": {"B": 72, "O": 28}}], "zero_point_energy_meV_per_atom": 87.7, "vibrational_free_energy_meV_per_atom": {"50 K": 87, "100 K": 85, "200 K": 74, "298 K": 56, "600 K": -30, "1000 K": -196}, "vibrational_entropy_J_per_K_mol_atoms": {"50 K": 2.3, "100 K": 6.7, "200 K": 14.3, "298 K": 20.4, "600 K": 33.9, "1000 K": 45.4}, "isochoric_heat_capacity_J_per_K_mol_atoms": {"50 K": 4.2, "100 K": 8.5, "200 K": 13.6, "298 K": 16.8, "600 K": 21.5, "1000 K": 23.5}, "isochoric_specific_heat_at_298_K_J_per_g_K": 0.598, "mean_on_site_force_constant_N_per_m": {"K": 22, "Zn": 199, "B": 622, "O": 340}, "rms_displacement_along_one_axis_at_298_K_Å": {"K": 0.195, "Zn": 0.105, "B": 0.104, "O": 0.128}, "rms_displacement_along_one_axis_at_0_K_Å": {"K": 0.076, "Zn": 0.045, "B": 0.056, "O": 0.064}, "rms_displacement_by_axis_at_298_K_Å": {"K": {"a": 0.214, "b": 0.205, "c": 0.167}, "Zn": {"a": 0.11, "b": 0.09, "c": 0.114}, "B": {"a": 0.11, "b": 0.094, "c": 0.108}, "O": {"a": 0.143, "b": 0.111, "c": 0.13}}}, "ground_state": {"method": "r²SCAN", "program": "dft", "energy_above_hull_meV_per_atom": 14, "magnetic_order": "none"}, "notes_on_the_results": {"notes": ["The zone's boundary is listed only where a wave doubles the cell. The softest mode there has 56% of its kinetic energy on Zn and 34% on O. O moves furthest."]}, "run_times": {"this_property": ["r²SCAN single point, 240 runs: from 8 s (34 atoms, 48 k-points) to 87 s (68 atoms, 24 k-points) on 16 vCPUs, summing to 2.4 h.", "r²SCAN DFPT permittivity and Born charges with their ground state (34 atoms, 24 k-points, further k-points of its own for the field's response): 19 s on 16 vCPUs (AMD EPYC).", "phonopy, phonon spectrum and thermal properties from given force constants (34 atoms): 28 s on 4 vCPUs (Intel Xeon).", "phonopy, phonon density of states from given force constants (34 atoms): 7 s on 4 vCPUs (Intel Xeon).", "phonopy, phonon dispersion from given force constants (34 atoms): 2 s on 4 vCPUs (Intel Xeon).", "Together these used 39 vCPU-hours."]}}